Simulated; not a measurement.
{"title": "Diffusion of H through CoSi, as an interstitial", "series": ["H in silicides, between the sites", "Light impurities in CoSi, between the sites"], "method": "Plane-wave PAW DFT in VASP 6.6.1, in a neutral periodic cell of the ideal crystal, of fixed size, with no spin–orbit coupling. The supercells have no spin, though PBEsol tested the guest's main structures for a moment. The learned potentials PET-OMat-S 1.0 and PET-MAD-S 1.6 proposed structures and shaped the optimiser's steps, and give none of the values. r²SCAN relaxed them with quicker settings: a coarse 2×2×2 k-mesh, a smearing of 0.2 eV, a cutoff of 400 eV, and softer PAW datasets, some with fewer semicore shells. Those also gave the guest's force constants, by central differences with the host held still. Its final energies are single points at 500 eV, with the recommended or harder datasets, on a 5×5×5 mesh in the coarse mesh's density (Harris's energy), extrapolated from a smearing of 0.1 eV to none. For those each structure was given any symmetry that it had within 0.1 Å, and stretched to those datasets' lattice, which was relaxed at 800 eV. r²SCAN+rVV10, PBEsol and RPBE gave single points at those structures on the coarse mesh, stretched to each one's own lattice (for r²SCAN+rVV10 only to first order, by the pressure), and take r²SCAN's correction for the mesh and its force constants. Each relaxed its own gases and elements.", "search": "Between them the potentials found 8 forms and tried 50 paths. r²SCAN's runs on those that could matter numbered 15 for single points, 2 for relaxations and 4 for searches for saddles. Each new saddle that converged was followed down to its ends. Twenty random cases were searched again, harder and from another seed but with the same potentials. They gave no path that was over 0.02 eV (1%) lower. The guest may push out a host atom that stays near, but the crystal has no other defect. In a real film, grain boundaries are often much faster than the lattice.", "definitions": "A migration barrier is the highest saddle of the lowest path found on which the guest can travel without end in those directions, over its lowest form. Directions are on the conventional cell's three axes. The diffusivity is a lone interstitial's, from harmonic transition-state theory for each hop found, summed over the crystal's network of them. It counts only the guest's own vibrations, and leaves out the host's, tunnelling, recrossing, expansion, melting and changes of phase. The theory fails where a barrier is under a few kT, and an error of 0.1 eV is 0.75 decades at 400 °C. The activation energy and D₀ are those of the tangent to ln D against 1/kT. The permeability is the interstitials' steady flux times a film's thickness, with 1 bar of each named gas on one side and no guest on the other. It assumes a dilute solution, surfaces in equilibrium with the gases, and that no compound of the guest forms, so under a reactive gas it's only a coefficient, to be scaled down to the guest's real activity. A relaxation volume is the defect's swelling of the crystal at a fixed shape: the rise in the cell's pressure times its volume, over the bulk modulus for an even scaling of the perfect crystal. A free crystal's can differ much where the crystal is anisotropic or its atoms shift under pressure, and a small one even in sign. The strain energy is roughly what the even swelling would release, and hasn't been taken off.", "known_errors": "The main method was set against measurements of hydrogen in compounds: 1 of its activation energies was off by 22% (0.10 eV too high). That had too few cases for a verdict. Any other quantity here is unchecked. In tests, a still finer mesh moved barriers by up to 0.04 eV (3%) in eight cases, harder datasets at 600 eV by up to 0.01 eV (1%) in six, and a self-consistent density by as much in five. The fine mesh's own correction can be 0.2 eV (about 10%), so the path that the coarse one chose may not be quite the lowest. The cell's size wasn't tested. Relaxation volumes come from the coarse mesh, and were up to 12% off for five interstitials, and probably about 20% for copper's vacancy, though one doubtful test gave 50%. A hop that seemed to lie well under the highest had only one single point, which can miss its top.", "doubts": ["Some of these results are doubtful; see the notes after them."], "host": {"name": "CoSi", "structure": "FeSi type", "space_group": "P2_13 (198)", "r²SCAN lattice constants, Å": [4.384, 4.384, 4.384], "r²SCAN bulk modulus, under a uniform stretch with no relaxation, GPa": 252, "supercell": "128 sites, about 12 Å or more from their images", "formation energy, eV per atom": {"r²SCAN": -0.51, "r²SCAN+rVV10": -0.53, "PBEsol": -0.74, "RPBE": -0.56}, "r²SCAN mean Bader charges, e": {"Co": -0.54, "Si": 0.54}}, "traps": "In r²SCAN, the Co vacancy binds this guest by 0.23 eV. In r²SCAN, the Si vacancy binds this guest by 1.39 eV. Such traps lower the effective diffusivity, but not the steady permeation by interstitials.", "values": {"migration barrier in all three dimensions, eV": {"static": {"r²SCAN": 0.95, "r²SCAN+rVV10": 0.97, "PBEsol": 0.99, "RPBE": 0.86}, "with zero-point energies": {"r²SCAN": 0.95, "r²SCAN+rVV10": 0.97, "PBEsol": 0.99, "RPBE": 0.86}}, "agreement": "r²SCAN, r²SCAN+rVV10, PBEsol and RPBE put the lowest static barrier from 0.86 to 0.99 eV, a spread of 14% of r²SCAN's value.", "diffusivity": {"log₁₀ D, with D in m²/s": {"100 °C": {"r²SCAN": -19.1, "r²SCAN+rVV10": -19.3, "PBEsol": -19.6, "RPBE": -17.9}, "400 °C": {"r²SCAN": -13.2, "r²SCAN+rVV10": -13.3, "PBEsol": -13.4, "RPBE": -12.5}, "800 °C": {"r²SCAN": -10.4, "r²SCAN+rVV10": -10.5, "PBEsol": -10.5, "RPBE": -10.0}}, "activation energy at 400 °C, eV": {"r²SCAN": 0.99, "r²SCAN+rVV10": 1.01, "PBEsol": 1.03, "RPBE": 0.9}, "log₁₀ D₀ at 400 °C, with D₀ in m²/s": {"r²SCAN": -5.8, "r²SCAN+rVV10": -5.7, "PBEsol": -5.7, "RPBE": -5.8}}, "r²SCAN's diffusivity of deuterium over that of H": {"100 °C": 0.92, "400 °C": 0.81, "800 °C": 0.75}, "log₁₀ of the permeability, in atoms m⁻¹ s⁻¹": {"under H₂": {"100 °C": {"r²SCAN": -6.2, "r²SCAN+rVV10": -5.9, "PBEsol": -3.0, "RPBE": -5.8}, "400 °C": {"r²SCAN": 5.2, "r²SCAN+rVV10": 5.3, "PBEsol": 7.0, "RPBE": 5.4}, "800 °C": {"r²SCAN": 10.5, "r²SCAN+rVV10": 10.6, "PBEsol": 11.6, "RPBE": 10.6}}}}, "the lowest form, in r²SCAN": {"form": "The guest lies 1.65 Å from the nearest site, which is one of Co.", "guest's nearest atoms' distances, Å": {"Co": [1.65, 1.65, 1.65], "Si": [2.07, 2.07, 2.07]}, "guest's Bader charge, e": -0.27, "guest's Bader volume, Å³": 2.7, "quanta of the guest's vibrations, meV": [134, 146, 146], "relaxation volume, Å³": 2.3, "strain energy of the fixed cell, eV": 0.0, "atoms around the guest (x y z from it, Å)": "Co 0.44 0.84 -1.36; Co 1.36 -0.44 0.84; Co -0.84 -1.36 -0.44; Si -0.93 -0.50 1.78; Si 0.50 1.78 0.93; Si -1.78 0.93 -0.50; Si 1.34 -1.34 -1.34; Si 0.49 -2.70 0.89; Si 2.70 0.89 -0.49; Si -0.89 -0.49 -2.70; Co -1.75 1.75 1.75; Co -3.03 -0.44 0.83; Co -0.83 3.03 -0.44; Co 0.44 0.83 3.03"}, "the highest saddle for travel in all three dimensions, in r²SCAN": {"on a hop in which": "the guest moves 1.7 Å", "form": "The guest lies 1.35 Å from the nearest site, which is one of Co.", "guest's nearest atoms' distances, Å": {"Co": [1.45], "Si": [1.64, 1.72]}, "guest's Bader charge, e": -0.57, "guest's Bader volume, Å³": 3.5, "quanta of the guest's vibrations across the path, meV": [165, 261], "relaxation volume, Å³": 3.8, "strain energy of the fixed cell, eV": 0.01, "atoms around the guest (x y z from it, Å)": "Co -1.26 0.65 -0.31; Si 1.28 0.73 0.73; Si -0.37 -1.66 -0.24; Co -0.25 -0.64 1.88; Co 1.02 1.53 -1.50; Co -0.27 -0.66 -2.44; Si 1.89 -0.71 -1.59; Co 1.94 -1.58 0.65; Si -1.14 1.51 1.99; Si -0.30 2.88 -0.22; Co -2.46 -1.57 0.65; Si -1.12 1.50 -2.43; Si -2.52 -0.71 -1.60; Co 3.26 0.63 -0.27; Co 1.03 1.54 2.85; Co 1.02 -2.86 -1.55; Si 1.90 -0.71 2.81; Si -3.35 0.68 0.61"}, "path": {"about": "These hops can be repeated without end, with any steps between forms that differ by under 0.35 Å, which are taken to have no barrier and aren't listed. Energies here are r²SCAN's with the quicker settings, which can be 0.1 eV or more off, over form A, which is the lowest. A form with no energy wasn't fully relaxed in DFT, and its shape may be a learned potential's.", "forms": {"A": {"energy, eV": 0.0, "form": "The guest lies 1.65 Å from the nearest site, which is one of Co.", "guest's nearest atoms' distances, Å": {"Co": [1.65, 1.65, 1.65], "Si": [2.07, 2.07, 2.07]}}, "B": {"energy, eV": 0.78, "form": "The guest lies 1.37 Å from the nearest site, which is one of Co.", "guest's nearest atoms' distances, Å": {"Co": [1.48, 1.55], "Si": [1.7, 1.77]}}}, "hops": [{"from": "A", "to": "B", "top, eV": null, "note": "No saddle was shown to join these forms. The path is a learned potential's or a straight one, which DFT checked only by single points."}, {"from": "B", "to": "A", "in which": "the guest moves 1.7 Å", "top, eV": 0.95}]}, "notes_on_the_results": {"doubts": ["The barrier rests on a hop that DFT checked only by single points, as no descent from a saddle confirmed it. Without that hop the quicker settings give 1.06 eV, in place of 0.95."]}, "run_times": ["a perfect crystal, relaxed in r²SCAN in VASP, 4 runs (2 to 8 atoms): 74 to 259 s each on 32 vCPUs (AMD EPYC, Intel Xeon).", "a perfect crystal, relaxed in PBEsol in VASP, 3 runs (2 to 8 atoms): 35 to 140 s each on 32 vCPUs (AMD EPYC, Intel Xeon).", "a perfect crystal, relaxed in RPBE in VASP, 3 runs (2 to 8 atoms): 33 to 172 s each on 32 vCPUs (AMD EPYC, Intel Xeon).", "a perfect crystal, relaxed in r²SCAN+rVV10 in VASP, 3 runs (2 to 8 atoms): 77 to 322 s each on 32 vCPUs (AMD EPYC, Intel Xeon).", "a reference gas, relaxed in r²SCAN in VASP, with its vibrations (2 atoms): 197 s on 16 vCPUs (AMD EPYC).", "a reference gas, relaxed in PBEsol in VASP, with its vibrations (2 atoms): 195 s on 16 vCPUs (AMD EPYC).", "a reference gas, relaxed in RPBE in VASP, with its vibrations (2 atoms): 90 s on 16 vCPUs (AMD EPYC).", "a reference gas, relaxed in r²SCAN+rVV10 in VASP, with its vibrations (2 atoms): 550 s on 16 vCPUs (AMD EPYC).", "single points in r²SCAN and r²SCAN+rVV10 in VASP, with Bader charges by critic2, and r²SCAN's levels on the fine mesh, 6 runs (128 to 129 atoms): 3,190 to 10,111 s each on 32 vCPUs (AMD EPYC, Intel Xeon).", "a PBEsol single point in VASP, on the coarse mesh, 6 runs (128 to 129 atoms): 608 to 957 s each on 16 vCPUs (AMD EPYC, Intel Xeon).", "a RPBE single point in VASP, on the coarse mesh, 6 runs (128 to 129 atoms): 1,028 to 1,271 s each on 16 vCPUs (AMD EPYC, Intel Xeon).", "a search for forms and paths with the learned potential PET-OMat-S 1.0, which only proposes structures (129 atoms): 883 s on 8 vCPUs (Intel Xeon).", "a search for forms and paths with the learned potential PET-MAD-S 1.6, which only proposes structures (129 atoms): 2,088 s on 8 vCPUs (Intel Xeon).", "the choice of the next runs, with any further paths from the learned potential PET-OMat-S 1.0, 9 runs: 1 to 4 s each on 4 vCPUs (AMD EPYC, Intel Xeon).", "a r²SCAN single point in VASP, to screen a proposed structure, 15 runs (129 atoms): 875 to 2,089 s each on 16 vCPUs (AMD EPYC, Intel Xeon).", "a r²SCAN relaxation in VASP, with the guest's force constants, 2 runs (129 atoms): 2,418 to 2,508 s each on 32 vCPUs (AMD EPYC, Intel Xeon).", "a r²SCAN search for a saddle in VASP, with the guest's force constants and a descent to its ends, 4 runs (129 atoms): 4,278 to 19,986 s each on 32 vCPUs (AMD EPYC).", "PBEsol single points in VASP, with and without spin, 2 runs (129 atoms): 2,020 to 2,423 s each on 16 vCPUs (AMD EPYC)."]}